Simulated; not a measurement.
{"formula": "CaBeCl4", "space_group": "I4_1/amd", "property": "refractive index and optical absorption", "method": {"name": "r²SCAN by independent particles, moved to HSE06's gap, without excitons, local fields, phonons or spin–orbit coupling", "program": "dft", "known_error": "In our tests on 54 crystals with direct gaps over 1.2 eV, it missed the refractive index measured below the gap by 3% on average, while Abbe numbers were about a quarter too high, and absorption near the edge was often only half the measured."}, "notes": ["The onsets rest on HSE06's gap, which is too narrow in such halides, and leave out excitons, which lower a real edge and so take back part of that error. In our tests on five, that gap lay from 1.5 eV under the measured edge of absorption to 0.3 above it.", "Coordinates of k are in the reciprocal axes of the conventional cell.", "The remaining notes are on the crystal's structure and ground state.", "The gap of a halide in r²SCAN is typically 25 to 35% too narrow, by our tests."], "structure": {"origin_choice": 2, "cell": {"a": 8.733, "c": 7.395}, "sites": [["Ca", "4a", 0, 0.75, 0.125], ["Be", "4b", 0, 0.25, 0.375], ["Cl", "16h", 0, 0.0691, 0.2037]], "relaxed_in": "r²SCAN", "starting_structure": "a calculated one from the Alexandria database"}, "values": {"refractive_index_at_long_wavelengths": 1.7, "electronic_permittivity": 2.89, "refractive_index_at_589_nm": 1.72, "refractive_index_at_589_nm_by_polarisation": {"across c": 1.71, "along c": 1.74}, "birefringence_at_long_wavelengths": 0.032, "birefringence_at_589_nm": 0.033, "abbe_number": 50, "onset_of_direct_absorption_at_1_per_μm_eV": 7.49, "onset_above_band_gap_eV": 0.02, "onset_of_direct_absorption_at_10_per_μm_eV": 7.55, "direct_absorption_at_589_nm_per_μm": 0, "efficiency_of_an_ideal_solar_cell_0.5_μm_thick_by_direct_absorption_percent": 0.0}, "ground_state": {"method": "r²SCAN", "program": "dft", "energy_above_hull_meV_per_atom": 21, "magnetic_order": "none"}, "notes_on_the_results": {"notes": ["Every transition is moved up by 0.87 eV, which makes the least direct gap 7.49 eV, as in HSE06. That is also its band gap, to within 0.02 eV.", "The transition across r²SCAN's least direct gap, at a point near k = (0.3, 0.3, 0.42), is weak: its Kane energy 2|p|²/m is 0.26 eV, as a mean over polarisations (0.35 across c and 0.07 along c). The first transition at that point whose mean Kane energy is 1 eV or more lies 0.81 eV higher. But absorption is strong just above that gap, so the transition across the least direct gap doesn't describe the edge.", "Up to 14 eV, the mean ε₂, smoothed by 0.1 eV, has peaks of 4.8 at 8.6 eV, 4.1 at 10.5 eV, 4.3 at 12.1 eV and 4.0 at 13.3 eV."]}, "run_times": {"this_property": ["HSE06 single point with band energies (12 atoms, 3×3×3 k-mesh, bands at 7 k-points): 15 s on 16 vCPUs (Intel Xeon).", "r²SCAN single point with independent-particle optics (12 atoms, 4×4×4 k-mesh, 111 bands, k·p interpolation between the k-points): 71 s on 4 vCPUs (Intel Xeon).", "r²SCAN single point with independent-particle optics (12 atoms, 4×4×4 k-mesh, 1 k-point for the optics, 48 empty bands): 16 s on 4 vCPUs (Intel Xeon).", "Together these used 9.8 vCPU-minutes."]}}